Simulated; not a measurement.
{"formula": "RuP", "space_group": "Pnma", "property": "magnetic ground state among collinear orders", "method": {"name": "r²SCAN", "program": "dft", "known_error": "On metals with no moment on V to Ni or in an f shell in our tests, it told rightly whether a magnet has a net moment or is an antiferromagnet in 4 of 7, gave moments to 7 of 18 that have no magnetic order, and made weak magnets' moments several times too large."}, "notes": ["The moments are spins alone, and a site's is that within a sphere whose radius is about 0.4 of its atom's shortest bond."], "caution": "Some of these results are doubtful; see the notes after them.", "values": {"magnetic_order": "antiferromagnetic", "kind_of_order_is_decided_in_this_method": true, "net_moment_μB_per_formula_unit": 0.0, "site_moments_μB": {"Ru": [0.25, -0.25]}, "list_of_orders": [{"order": "the ground state's order (spins opposed in none of the Ru–Ru pairs at 2.81 Å and all at 3.00 Å)", "energy_meV_per_magnetic_atom": -8.3}, {"order": "spins opposed in all of the Ru–Ru pairs at 2.81 Å and all at 3.00 Å", "energy_meV_per_magnetic_atom": -5.1}, {"order": "spins opposed in half of the Ru–Ru pairs at 2.81 Å and half at 3.00 Å", "energy_meV_per_magnetic_atom": -3.7}, {"order": "spins opposed in half of the Ru–Ru pairs at 2.81 Å and all at 3.00 Å", "energy_meV_per_magnetic_atom": -3.1}, {"order": "parallel spins", "energy_meV_per_magnetic_atom": 0}]}, "structure": {"cell": {"a": 5.527, "b": 3.183, "c": 6.129}, "sites": [["Ru", "4c", 0.0122, 0.25, 0.2068], ["P", "4c", 0.3102, 0.25, 0.9341]], "relaxed_in": "r²SCAN", "starting_structure": "a calculated one from the Materials Project"}, "ground_state": {"method": "r²SCAN", "program": "dft", "energy_above_hull_meV_per_atom": 0}, "notes_on_the_results": {"notes": ["By their coarse meshes of k-points, the list's energies can be several meV off.", "Spins are parallel out to 2.81 Å, and opposed in all of the Ru–Ru pairs at 3.00 Å and in none at 3.18 Å. The spins form alternating (001) layers, 3.1 Å apart. DFT often gives a metal weak moments that the real one lacks, so this one's may not be real.", "This is the lowest state found from 14 collinear starts. The list's distances and energies, per Ru, are from rougher runs with fewer k-points, on the structure relaxed from parallel spins. With the full k-points, and relaxed only where that promised a gain, this state lies 8.1 meV per Ru below parallel spins. The list leaves out further states, from −2.8 up."]}}